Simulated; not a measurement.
{"formula": "CaAl2O4", "space_group": "P2_1/m", "property": "point defect", "of": {"defect": "F on O's site", "site": ["O", "2e", 0.0424, 0.25, 0.6969]}, "method": {"name": "r²SCAN supercell at one k-point, searched from several starting structures in PBEsol, corrected for its size, and set against HSE06's band edges", "program": "VASP 6.6.1, with our DFT code for the band edges and the permittivity, and pydefect 0.10.1 for the correction", "known_error": "Twenty donors' levels were 0.15 eV from measured ones on average, but the seven deeper than 0.1 eV were 0.4 off and the worst 1.4; formation energies were 0.5 eV off for Schottky and Frenkel pairs, nearly all in halides, and a like calculation of neutral oxygen vacancies was 0.8 eV off."}, "notes": ["The remaining notes are on the crystal's structure and ground state.", "The gap in r²SCAN is typically 20 to 30% too narrow, by our tests."], "caution": "Some of these results are doubtful; see the notes after them.", "values": {"host_band_gap_eV": 6.88, "stable_charges": [1, -1], "transition_levels": [{"charges": "+1/-1", "above_valence_band_eV": 5.62, "below_conduction_band_eV": 1.26}], "formation_energy_with_fermi_level_at_valence_band_top_eV": {"+1": -3.26, "-1": 7.98, "-2": 14.91}, "formation_energy_with_fermi_level_in_mid_gap_eV": 0.18, "growth_for_these_energies": {"favours_the_defect": "most", "chemical_potentials_from_elements_at_0_K_eV": {"F": -5.75, "O": -5.51}, "in_equilibrium_with": ["elemental Al", "solid Al₂O₃ from the Materials Project", "solid CaF₂ from the Materials Project"]}}, "structure": {"cell": {"a": 5.559, "b": 3.762, "c": 7.052, "beta": 101.4}, "sites": [["Ca", "2e", 0.2312, 0.25, 0.4282], ["Al", "2e", 0.3464, 0.25, 0.8712], ["Al", "2e", 0.8442, 0.25, 0.8877], ["O", "2e", 0.0424, 0.25, 0.6969], ["O", "2e", 0.1433, 0.25, 0.0746], ["O", "2e", 0.5568, 0.25, 0.6934], ["O", "2e", 0.6421, 0.25, 0.0715]], "relaxed_in": "r²SCAN", "starting_structure": "a calculated one from the Materials Project"}, "ground_state": {"method": "r²SCAN", "program": "our DFT code", "energy_above_hull_meV_per_atom": 0, "magnetic_order": "none"}, "notes_on_the_results": {"notes": ["Charges from +1 to −3 were calculated, in a supercell of 112 atoms whose images lie 11.0 Å apart. There, at one mean-value k-point, away from Γ, VASP relaxed 20 defect structures with PBEsol, and then, with r²SCAN, the best at each charge that the defect held. A relaxation stops, often at its first step in the second functional, once it is predicted to gain under 4 meV more in the first or 8 meV in the second, and that gain is counted. One that runs out of steps may have up to 50 meV left. The size correction (after Kumagai and Oba) uses a static permittivity of 8.9 to 10.4 by axis. Of three sites it is on the one that is lowest at a charge of +1, by 0.01 and 0.47 eV in PBEsol. Its other charges were started only there, and on another site its levels may differ. Of the four sites that O has, only three were calculated.", "Aligned by the mean electrostatic potential, HSE06's valence-band top lies 0.81 eV below r²SCAN's, and its conduction-band bottom 0.36 eV above r²SCAN's, whose gap is 5.71 eV with the supercell's settings. Unless it is said below, a deep level stays put while those edges move, so its depth changes by that edge's shift.", "The level (+1/−1) takes more than one electron at once (negative U), and there the charge 0 lies 0.30 eV higher with its electron self-trapped (and its self-interaction taken out).", "At a charge of +1, it has 2 Al at 2.00 to 2.07 Å and 3 Ca at 2.40 to 2.59 Å, where O had 2 Al at 1.89 Å and 3 Ca at 2.34 to 2.47 Å. At a charge of −1, it has 3 Ca at 2.17 to 2.30 Å and 4 O at 2.48 to 2.56 Å, where O had 2 Al at 1.89 Å, 3 Ca at 2.34 to 2.47 Å and 1 O at 2.69 Å, and lies 2.1 Å off the site.", "The following capture's numbers are only for information, and aren't settled, since one of its two states is never stable. At a charge of 0 the defect can capture a hole from the valence-band top, which frees 5.92 eV. The atoms then move, by 2.1 amu^½ Å in mass-weighted distance, and give 1.14 eV to phonons, so the emission peaks at 4.78 eV. Of that relaxation, 0.39 eV is the correction for the cell's size, mostly for the ions' polarisation beyond it. The motion and its forces are only those within the cell. By the forces that set off that motion, the phonons' mean energy is 63 meV, and so the Huang–Rhys factor is 18. That makes the band 0.63 eV wide at half its height in the cold, and 0.69 eV at 300 K. The two states' parabolas cross 5.0 eV up, which is the classical barrier to capture without light. Any error in HSE06's gap passes into these energies. This capture is at the level (+1/0), 5.92 eV above the valence-band top and 0.96 eV below the conduction-band bottom. That isn't among the levels above, since the state at a charge of 0 misses being stable by 0.30 eV where it comes nearest. In that state the electron traps itself. It is shared by two Ca, which close from 3.76 to 3.51 Å and hold 30% and 21% of its orbital.", "With the Fermi level at the valence-band top, the formation energy is 2.66 eV at a charge of 0. By these runs that charge is never stable.", "F₂ and O₂ are taken as no richer than at 1000 K and 1 bar, and all else is at 0 K. With the Fermi level less than 3.26 eV above the valence-band top its energy is below zero, so it would form until it had pushed the Fermi level back.", "At a charge of −1 it has moved so far that it is really an interstitial beside a vacancy. Only the nearest neighbours are listed, so longer bonds may be left out. HSE06 often makes so wide a gap too narrow, by a few tenths of an eV or, in the widest, by over 2 eV, so levels may lie further from one edge or both than is given, and one just inside the true gap may be missed. The edges' error also passes into the formation energies of charged states, and of those with a shallow or localised carrier."]}, "run_times": {"this_property": ["Our DFT code, r²SCAN single point (14 atoms, 60 k-points): 4 s on 4 vCPUs (AMD EPYC).", "Our DFT code, HSE06 single point with band energies (14 atoms, 36 k-points, bands at 4 k-points): 27 s on 16 vCPUs (AMD EPYC).", "Our DFT code, r²SCAN single point with band energies (14 atoms, 128 k-points, bands at 4 k-points): 10 s on 4 vCPUs (AMD EPYC).", "Our DFT code, r²SCAN DFPT Γ-point phonons, permittivity and Born charges with their ground state (14 atoms, 60 k-points, further k-points of its own for the field's response): 17 s on 16 vCPUs (AMD EPYC).", "pydefect, finite-size charge corrections, 25 runs: 1 to 4 s each on 4 vCPUs (AMD EPYC), summing to 67 s.", "Its runs, timed or not, include those on the perfect crystal, and any on an element, but not those behind its hull of competing phases."]}}